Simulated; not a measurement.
{"reaction": "[Bi(C₂H₃N₃)(H₂O)₇]³⁺ + C₂H₃N₃ ⇌ [Bi(C₂H₃N₃)₂(H₂O)₆]³⁺ + H₂O", "what": "Binding of C₂H₃N₃, to give Bi(III) with 2 × 1,2,4-triazole, at a net charge of +3", "ligand": {"name": "1,2,4-triazole", "as_a_neutral_molecule": "C₂H₃N₃", "SMILES_without_its_movable_protons,_and_with_its_donors_numbered": "c1[n:3]c[n-:1][n:2]1"}, "about": "An equilibrium in water at 25 °C and infinite dilution, of the sort that decides what wet etches, cleans and polishes dissolve and keep in solution. A complex here has one central atom, and is given in its lowest form found, with whatever number of bound waters that has. Ions and ligands are crossed to fill series, so many of these species would really precipitate, polymerise or react further, or form too slowly to be seen, and none of that is considered.", "series": ["Binding of C₂H₃N₃, to give M(III) with 2 × 1,2,4-triazole, at a net charge of +3", "Binding of L, with a charge of 0, to give Bi(III) with 2 × L, at a net charge of +3", "Binding of C₂H₃N₃, to give Bi(III) with n × 1,2,4-triazole, at a net charge of +3"], "method": {"solvent": "There are two models of the water, both inside a continuum. The fuller one gives each solute 12 explicit outer waters, beyond any that are bound to its centre. The other has no outer waters. The continuum has no hydrogen bonds, and hydrates small or highly charged ions too weakly, so without outer waters a reaction that neutralises charge is often too favourable by many powers of ten.", "structures": "The learned potential OrbMol-v2, with a cheap continuum and corrections from DFT, searched the number of bound waters, the donors, the protons' places, the shape and the conformation. The lowest forms were then relaxed in B3LYP-D4 by PySCF, in C-PCM water with SMD's radii, with def2-SVP on H to F, def2-TZVP on heavier atoms (less the main groups' f functions), and diffuse functions on N, chalcogens and halogens. They were ranked by their free energy in ωB97M-V, the main method, less 8 kJ/mol for each bound water, which is our estimate of its gain from outer waters. The lowest was given outer waters, as were any close second and any likely form with one or two more bound waters, which may last only among outer ones. The lowest of those was then taken, by that method and the potential's vibrations, or by DFT's own where those were in doubt. It's used in every method. The model with no outer waters uses the form from which that cluster was begun, which needn't be its own lowest. Except under its clusters, a species is described below as it is with no outer waters.", "outer_waters": "The learned potential searched about 250 arrangements of the outer waters on that form, and B3LYP-D4 relaxed the whole of the likeliest cluster in which the solute keeps its protons and ligands. Its vibrations are from one-sided differences of DFT's forces, less the potential's estimate of their anharmonic error. A solute X has the chemical potential of X(H₂O)₁₂, less that of (H₂O)₁₂ at a twelfth of the liquid's concentration. One minimum so stands for the liquid's many arrangements. Bound waters may come off as it relaxes, which leaves more than 12 outer ones, and those further ones are subtracted at water's own chemical potential. The solute's conformation isn't searched again among the waters, so it may keep an inner hydrogen bond that they would really open. A free ligand, or an ion with only water's ligands, usually has the mean of two or three independent searches. Any CCSD(T) value with outer waters is ωB97M-V's, plus what CCSD(T) changes in the reaction without them, in which each proton is for this counted as H₃O⁺ less H₂O. There is none if a species has another form among the waters.", "free_energies": "All methods share the terms for nuclear motion: a rigid rotor with B3LYP-D4's unscaled harmonic vibrations, from differences of its forces, with Grimme's free-rotor entropy for modes under about 100 cm⁻¹. Small imaginary wavenumbers, which waters' nearly free turns often give, count as real. The terms include the spin's multiplicity and the symmetry number, which for a complex and its clusters is that of its donors on the nearest ideal polyhedron, halved if it's chiral and its ligand isn't. A linear complex has the whole molecule's, if that is larger. Other forms, conformers and orbital degeneracy aren't counted. Solutes are at 1 mol/L, and water is the pure liquid.", "energies": "Final energies are single points by PySCF, in the def2-TZVPD basis with density fitting, in SMD's continuum of water at 25 °C, with SMD18's radii for Br and I and at least 2 Å for each metal. Elements past Kr have def2's scalar-relativistic core potentials, and there is no other relativity, no spin–orbit coupling and no counterpoise correction. The second continuum is C-PCM, with 1.2 times the van der Waals radii (1.32 Å for H, and at least 2.4 Å for metals) and no surface tensions. The values in a vacuum are on the same structures. There most ions with two or more negative charges don't bind their last electrons, which only the basis holds in.", "water": "With outer waters, a water molecule's chemical potential is the step from (H₂O)₁₂ to (H₂O)₁₃, by the means of about 16 searches of each. Without them, it's that of one molecule in the continuum, at 55.34 mol/L.", "properties": "Charges, spins and Wiberg's bond orders are of ωB97M-V's orbitals in SMD, in intrinsic atomic orbitals that are built on the free atoms' Hartree–Fock orbitals. The frontier levels are that calculation's too, where the lowest empty one is often a diffuse state, and the dipole is about the centre of mass.", "tests": "Of 464 species that were searched again with twice the starts, 13 came out over 14 kJ/mol lower with outer waters, which is 2.5 powers of ten in a constant, and 13 as much higher. The largest fall was 25 kJ/mol. Of 925 searches of outer waters on ions that had several, 1 ended over 25 kJ/mol above their middle one, or the lower of two. Such a stray is left out, but wouldn't be noticed in a complex with a ligand, which nearly always has only one. In 189 reactions with no outer waters, ωB97M-V/def2-QZVPPD was 2.9 kJ/mol from the main method on average (4.2% of their free energies' mean size). In 189 reactions with no outer waters, ωB97M-V by Psi4 was 0.9 kJ/mol from the main method on average (1.3% of their free energies' mean size).", "runs": "The runs below include those on rival forms, whose warnings needn't apply to the forms that are used."}, "results": [{"model": "with 12 outer waters", "equation": "[Bi(C₂H₃N₃)(H₂O)₇]³⁺ + C₂H₃N₃ ⇌ [Bi(C₂H₃N₃)₂(H₂O)₆]³⁺ + H₂O", "known_error": "Against 553 binding constants that were measured, or follow from measured constants, ωB97M-V's values with 12 outer waters were 2.5 powers of ten off on average (50% of their mean size), with a mean error of +1.8. The other methods' average misses were: PBE0-D3(BJ) 3.3, r²SCAN-D4 2.9, CCSD(T) 2.5 (on 131). Between like-charged cases that differ only in the ion or the ligand, the 2741 changes were off by 67% of their measured mean size, and 92% of the 1754 of a power of ten or more had the right sign. Within one oxidation state, the 2708 changes were off by 67% of their measured mean size, and 92% of the 1736 of a power of ten or more had the right sign. The check of ωB97M-V, whose marks were 2 powers of ten, 50% and 85%, was missed. For the 270 with a ligand that we class, like this one, as binding by one donor, the mean error was +0.3, with a standard deviation of 1.9. For the 3 with this ion, the mean error was +3.4. Too few have this case's charges or this ligand to give an error for those.", "scatter": "Independent searches of one solute's outer waters scatter by about 6 kJ/mol, which here is a standard deviation of about 1.5 in the value.", "log₁₀ K of binding": {"ωB97M-V": 1.5, "PBE0-D3(BJ)": 1.4, "r²SCAN-D4": 1.1}, "agreement": "The 3 methods agree in sign, and span 0.4, or 27% of ωB97M-V's value. They share the structures and the model of the water, whose errors aren't in that spread."}, {"model": "with no outer waters", "equation": "[Bi(C₂H₃N₃)(H₂O)₇]³⁺ + C₂H₃N₃ ⇌ [Bi(C₂H₃N₃)₂(H₂O)₆]³⁺ + H₂O", "known_error": "Against 553 binding constants that were measured, or follow from measured constants, ωB97M-V's values with no outer waters were 9.3 powers of ten off on average (185% of their mean size), with a mean error of +9.3. The other methods' average misses were: PBE0-D3(BJ) 10.0, r²SCAN-D4 10.1, LC-ωPBE-D3(BJ) 10.4, CCSD(T) 9.1 (on 188). Between like-charged cases that differ only in the ion or the ligand, the 2741 changes were off by 121% of their measured mean size, and 93% of the 1754 of a power of ten or more had the right sign. Within one oxidation state, the 2708 changes were off by 120% of their measured mean size, and 93% of the 1736 of a power of ten or more had the right sign. The check of ωB97M-V, whose marks were 2 powers of ten, 50% and 85%, was missed. For the 270 with a ligand that we class, like this one, as binding by one donor, the mean error was +6.9, with a standard deviation of 5.1. For the 3 with this ion, the mean error was +9.9. Too few have this case's charges or this ligand to give an error for those.", "log₁₀ K of binding": {"ωB97M-V": -0.2, "PBE0-D3(BJ)": 0.5, "r²SCAN-D4": -0.2, "LC-ωPBE-D3(BJ)": 0.9}, "agreement": "The 4 methods differ in sign, and span 1.1. They share the structures and the model of the water, whose errors aren't in that spread.", "in_another_continuum": {"ωB97M-V in C-PCM": 4.4}}], "free_energy's_parts_kJ_per_mol": {"ωB97M-V energy in a vacuum": -175.8, "ωB97M-V SMD solvation": 154.8, "B3LYP-D4 nuclear motion, with spin and symmetry": 21.9, "total with no outer waters": 1.0, "ωB97M-V change to the model with outer waters": -9.4, "total with 12 outer waters": -8.5}, "species": [{"species": "[Bi(C₂H₃N₃)(H₂O)₇]³⁺", "spin": "singlet", "coordination_number": 8, "shape": "square antiprismatic", "bonds_to_the_centre": [{"donor": "ring N (like atom 1) of C₂H₃N₃", "B3LYP-D4_lengths_Å": [2.473], "ωB97M-V_bond_orders": [0.36]}, {"donor": "H₂O", "B3LYP-D4_lengths_Å": [2.508, 2.514, 2.525, 2.525, 2.535, 2.574, 2.602], "ωB97M-V_bond_orders": [0.24, 0.24, 0.23, 0.23, 0.22, 0.2, 0.19]}], "ωB97M-V_charges_e": {"Bi": 1.81, "C₂H₃N₃": 0.3, "H₂O, on average": 0.13}, "the_ligands'_movable_protons_are_on": {"ring N (like atom 3)": 1}, "most_positive_proton": {"on": "O", "ωB97M-V_charge_e": 0.434, "B3LYP-D4_bond_length_Å": 0.972}, "ωB97M-V_levels_eV": {"highest filled": -10.838, "lowest empty": 0.346}, "ωB97M-V_dipole_D": 4.91, "ωB97M-V_SMD_solvation_energy_kJ_per_mol": -1697.3, "B3LYP-D4_zero_point_energy_kJ_per_mol": 607.5, "symmetry_number": 1, "searched": {"relaxations by the learned potential": 528, "constitutions ranked by DFT": 88, "forms that DFT began to relax": 11}, "other_forms": [{"form": "[Bi(C₂H₃N₃)(H₂O)₈]³⁺", "spin": "singlet", "shape": "capped square antiprismatic", "donors": {"ring N (like atom 1) of C₂H₃N₃": 1, "H₂O": 8}, "the_ligands'_movable_protons_are_on": {"ring N (like atom 3)": 1}, "free_energy_above_it_with_no_outer_waters_kJ_per_mol": {"ωB97M-V": 14.3, "PBE0-D3(BJ)": 19.0, "r²SCAN-D4": 13.5, "LC-ωPBE-D3(BJ)": 20.4}}, {"form": "[Bi(C₂H₃N₃)(H₂O)₆]³⁺", "spin": "singlet", "shape": "pentagonal bipyramidal", "donors": {"ring N (like atom 3) of C₂H₃N₃": 1, "H₂O": 6}, "the_ligands'_movable_protons_are_on": {"ring N (like atom 1)": 1}, "free_energy_above_it_with_no_outer_waters_kJ_per_mol": {"ωB97M-V": 12.5, "PBE0-D3(BJ)": 13.3, "r²SCAN-D4": 18.3, "LC-ωPBE-D3(BJ)": 8.6}}], "forms_compared_with_outer_waters": {"about": "Each is from its own search, and as DFT left it. Their free energies are by ωB97M-V and the learned potential's vibrations, and are unsure by about 10 kJ/mol. ", "forms": [{"form": "[Bi(C₂H₃N₃)(H₂O)₇]³⁺", "spin": "singlet", "shape": "dodecahedral", "donors": {"ring N (like atom 1) of C₂H₃N₃": 1, "H₂O": 7}, "the_ligands'_movable_protons_are_on": {"ring N (like atom 3)": 1}, "free_energy_kJ_per_mol": 0}, {"form": "[Bi(C₂H₃N₃)(H₂O)₈]³⁺", "spin": "singlet", "shape": "capped square antiprismatic", "donors": {"ring N (like atom 1) of C₂H₃N₃": 1, "H₂O": 8}, "the_ligands'_movable_protons_are_on": {"ring N (like atom 3)": 1}, "free_energy_kJ_per_mol": 11}]}, "its_clusters_with_outer_waters": [{"hydrogen_bonds_given_to_the_outer_waters": 13, "hydrogen_bonds_taken_from_them": 5, "ωB97M-V_charge_on_them_e": 0.63, "B3LYP-D4_bonds_to_the_centre_Å": {"ring N (like atom 1) of C₂H₃N₃": [2.569], "H₂O": [2.438, 2.456, 2.544, 2.559, 2.575, 2.598, 2.62]}, "ωB97M-V_chemical_potential_less_that_with_no_outer_waters_kJ_per_mol": -25.4}]}, {"species": "C₂H₃N₃", "spin": "singlet", "the_ligands'_movable_protons_are_on": {"ring N (like atom 1)": 1}, "most_positive_proton": {"on": "N", "ωB97M-V_charge_e": 0.378, "B3LYP-D4_bond_length_Å": 1.02}, "ωB97M-V_most_negative_donor's_charge_e": -0.51, "ωB97M-V_levels_eV": {"highest filled": -10.079, "lowest empty": 1.347}, "ωB97M-V_dipole_D": 4.02, "ωB97M-V_SMD_solvation_energy_kJ_per_mol": -46.5, "B3LYP-D4_zero_point_energy_kJ_per_mol": 157.5, "symmetry_number": 1, "searched": {"relaxations by the learned potential": 132, "constitutions ranked by DFT": 2, "forms that DFT began to relax": 2}, "its_clusters_with_outer_waters": [{"hydrogen_bonds_given_to_the_outer_waters": 1, "hydrogen_bonds_taken_from_them": 3, "ωB97M-V_charge_on_them_e": -0.1, "ωB97M-V_chemical_potential_less_that_with_no_outer_waters_kJ_per_mol": 20.5}, {"hydrogen_bonds_given_to_the_outer_waters": 1, "hydrogen_bonds_taken_from_them": 3, "ωB97M-V_charge_on_them_e": -0.1, "ωB97M-V_chemical_potential_less_that_with_no_outer_waters_kJ_per_mol": 21.4}, {"hydrogen_bonds_given_to_the_outer_waters": 1, "hydrogen_bonds_taken_from_them": 2, "ωB97M-V_charge_on_them_e": -0.1, "ωB97M-V_chemical_potential_less_that_with_no_outer_waters_kJ_per_mol": 20.8}]}, {"species": "[Bi(C₂H₃N₃)₂(H₂O)₆]³⁺", "spin": "singlet", "coordination_number": 8, "shape": "square antiprismatic", "bonds_to_the_centre": [{"donor": "ring N (like atom 1) of C₂H₃N₃", "B3LYP-D4_lengths_Å": [2.475, 2.483], "ωB97M-V_bond_orders": [0.35, 0.34]}, {"donor": "H₂O", "B3LYP-D4_lengths_Å": [2.492, 2.499, 2.589, 2.59, 2.604, 2.606], "ωB97M-V_bond_orders": [0.25, 0.25, 0.19, 0.19, 0.19, 0.18]}], "ωB97M-V_charges_e": {"Bi": 1.76, "C₂H₃N₃, on average": 0.3, "H₂O, on average": 0.11}, "the_ligands'_movable_protons_are_on": {"ring N (like atom 3)": 2}, "most_positive_proton": {"on": "O", "ωB97M-V_charge_e": 0.429, "B3LYP-D4_bond_length_Å": 0.972}, "ωB97M-V_levels_eV": {"highest filled": -10.732, "lowest empty": 0.422}, "ωB97M-V_dipole_D": 3.15, "ωB97M-V_SMD_solvation_energy_kJ_per_mol": -1558.1, "B3LYP-D4_zero_point_energy_kJ_per_mol": 705.3, "symmetry_number": 1.0, "searched": {"relaxations by the learned potential": 264, "constitutions ranked by DFT": 32, "forms that DFT began to relax": 9}, "other_forms": [{"form": "[Bi(C₂H₃N₃)₂(H₂O)₇]³⁺", "spin": "singlet", "shape": "capped square antiprismatic", "donors": {"ring N (like atom 1) of C₂H₃N₃": 2, "H₂O": 7}, "the_ligands'_movable_protons_are_on": {"ring N (like atom 3)": 2}, "free_energy_above_it_with_no_outer_waters_kJ_per_mol": {"ωB97M-V": 6.3, "PBE0-D3(BJ)": 11.5, "r²SCAN-D4": 5.9, "LC-ωPBE-D3(BJ)": 12.6}}, {"form": "[Bi(C₂H₃N₃)₂(H₂O)₅]³⁺", "spin": "singlet", "shape": "pentagonal bipyramidal", "donors": {"ring N (like atom 1) of C₂H₃N₃": 2, "H₂O": 5}, "the_ligands'_movable_protons_are_on": {"ring N (like atom 3)": 2}, "free_energy_above_it_with_no_outer_waters_kJ_per_mol": {"ωB97M-V": 5.4, "PBE0-D3(BJ)": 5.5, "r²SCAN-D4": 9.9, "LC-ωPBE-D3(BJ)": 1.7}}], "B3LYP-D4_harmonic_wavenumbers_cm⁻¹": "89i 7 25 34 44 55 57 62 72 82 94 106 120 126 130 135 136 139 143 147 162 174 178 185 196 204 208 219 230 231 283 357 374 384 387 405 421 449 453 494 509 570 572 629 630 687 692 702 709 864 872 880 882 904 906 982 983 992 992 1072 1073 1124 1126 1153 1154 1228 1229 1348 1350 1439 1441 1542 1545 1565 1568 1569 1569 1570 1572 1579 1585 3286 3288 3292 3300 3302 3309 3572 3572 3744 3744 3745 3746 3782 3784 3824 3824 3825 3826", "B3LYP-D4_atoms_Å": "Bi 0.000 0.000 0.000; C -3.023 -2.532 2.186; N -2.035 -2.751 3.095; C -0.956 -2.060 2.664; N -1.279 -1.452 1.542; N -2.578 -1.745 1.236; H -4.024 -2.954 2.255; H 0.006 -2.021 3.167; C -1.783 2.907 2.957; N -2.753 3.114 2.026; C -2.458 2.314 0.978; N -1.356 1.653 1.263; N -0.926 2.023 2.506; H -1.741 3.409 3.922; H -3.040 2.237 0.063; O -0.065 -2.336 -1.114; O 1.083 0.262 2.229; O 0.109 0.792 -2.480; O 2.401 -0.995 -0.152; O -2.317 -0.150 -0.924; O 1.449 2.141 -0.163; H 1.480 2.634 0.674; H 0.425 -2.344 -1.953; H 2.549 -1.444 -1.001; H 0.542 0.979 2.657; H 1.023 0.841 -2.808; H -2.310 -0.586 -1.792; H -2.093 -3.324 3.938; H 1.099 2.770 -0.815; H -3.550 3.749 2.101; H -2.762 -0.783 -0.301; H 1.980 0.622 2.132; H -0.340 0.170 -3.076; H 3.072 -0.293 -0.116; H -0.971 -2.600 -1.346", "forms_compared_with_outer_waters": {"about": "Each is from its own search, and as DFT left it. Their free energies are by ωB97M-V and the learned potential's vibrations, and are unsure by about 10 kJ/mol. ", "forms": [{"form": "[Bi(C₂H₃N₃)₂(H₂O)₆]³⁺", "spin": "singlet", "shape": "square antiprismatic", "donors": {"ring N (like atom 1) of C₂H₃N₃": 2, "H₂O": 6}, "the_ligands'_movable_protons_are_on": {"ring N (like atom 3)": 2}, "free_energy_kJ_per_mol": 0}, {"form": "[Bi(C₂H₃N₃)₂(H₂O)₇]³⁺", "spin": "singlet", "shape": "tricapped trigonal prismatic", "donors": {"ring N (like atom 1) of C₂H₃N₃": 2, "H₂O": 7}, "the_ligands'_movable_protons_are_on": {"ring N (like atom 3)": 2}, "free_energy_kJ_per_mol": 25}]}, "its_clusters_with_outer_waters": [{"hydrogen_bonds_given_to_the_outer_waters": 12, "hydrogen_bonds_taken_from_them": 5, "ωB97M-V_charge_on_them_e": 0.59, "B3LYP-D4_bonds_to_the_centre_Å": {"ring N (like atom 1) of C₂H₃N₃": [2.5, 2.524], "H₂O": [2.469, 2.504, 2.577, 2.584, 2.611, 2.645]}, "ωB97M-V_chemical_potential_less_that_with_no_outer_waters_kJ_per_mol": -23.0}], "the_first_cluster's_B3LYP-D4_atoms_Å": "Bi 0.000 0.000 0.000; C -1.917 -3.465 2.372; N -0.862 -3.244 3.196; C -0.151 -2.247 2.628; N -0.743 -1.880 1.511; N -1.862 -2.647 1.341; H -2.686 -4.215 2.547; H 0.759 -1.819 3.039; C -1.864 4.005 1.061; N -2.688 3.771 0.005; C -2.366 2.542 -0.450; N -1.395 2.054 0.295; N -1.072 2.975 1.250; H -1.876 4.917 1.655; H -2.836 2.047 -1.296; O 0.213 -2.223 -1.417; O 0.099 0.801 2.333; O -0.185 1.012 -2.370; O 2.301 -1.022 0.692; O -2.344 -0.597 -0.645; O 1.760 1.873 -0.195; H 2.119 2.235 0.659; H 0.397 -2.091 -2.379; H 2.257 -2.009 0.600; H -0.065 1.771 2.288; H 0.626 0.779 -2.891; H -2.342 -0.807 -1.611; H -0.625 -3.722 4.096; H 1.394 2.632 -0.715; H -3.425 4.409 -0.374; H -2.576 -1.421 -0.173; H 0.999 0.649 2.729; H -0.927 0.540 -2.815; H 2.913 -0.711 -0.016; H -0.610 -2.773 -1.409; O 0.577 3.629 -1.910; H -0.085 4.218 -1.518; H 0.080 2.828 -2.187; O 2.578 0.160 3.136; H 2.529 -0.468 3.894; H 2.628 -0.386 2.316; O 3.545 0.269 -1.407; H 3.017 1.007 -1.006; H 4.470 0.558 -1.394; O -1.972 -3.875 -1.276; H -2.171 -3.564 -0.368; H -2.719 -3.569 -1.813; O 2.324 -1.570 5.288; H 1.650 -2.259 5.164; H 3.133 -2.059 5.507; O -2.022 -0.783 -3.362; H -1.276 -1.277 -3.770; H -2.684 -0.653 -4.058; O -0.114 -4.404 5.595; H 0.781 -4.780 5.603; H -0.138 -3.806 6.359; O -4.630 5.508 -0.944; H -4.521 5.759 -1.875; H -5.532 5.154 -0.890; O 0.434 -1.827 -4.107; H 0.755 -2.540 -4.680; H 1.112 -1.111 -4.135; O 2.084 0.293 -3.707; H 2.449 0.907 -4.361; H 2.736 0.255 -2.962; O 2.900 2.716 2.108; H 2.867 1.886 2.634; H 2.369 3.353 2.610; O 1.954 -3.648 0.135; H 1.425 -4.103 0.808; H 1.295 -3.274 -0.499"}], "run_times": ["a search by a learned potential (OrbMol-v2, with a cheap continuum), with single points by B3LYP-D4 in C-PCM water in PySCF, 3 runs (3 to 33 atoms): 18 to 888 s each on 8 vCPUs (AMD EPYC).", "relaxation of the likeliest forms by B3LYP-D4 in C-PCM water, in PySCF, 4 runs (33 to 38 atoms): 311 to 1,316 s each on 16 vCPUs (AMD EPYC, Intel Xeon).", "a search by a learned potential (OrbMol-v2, with a cheap continuum), with single points and forces by B3LYP-D4 in C-PCM water in PySCF, 2 runs (33 atoms): 966 to 1,399 s each on 8 vCPUs (AMD EPYC, Intel Xeon).", "relaxation of the likeliest forms by B3LYP-D4 in C-PCM water, in PySCF, 2 runs (3 to 8 atoms): 17 to 44 s each on 4 vCPUs (AMD EPYC).", "vibrations by B3LYP-D4 in C-PCM water, in PySCF, 2 runs (3 to 8 atoms): 5 to 62 s each on 4 vCPUs (AMD EPYC).", "def2-TZVPD single points in PySCF, in four functionals in SMD water, and in ωB97M-V also in C-PCM and a vacuum, 4 runs (3 to 27 atoms): 11 to 1,116 s each on 4 vCPUs (AMD EPYC, Intel Xeon).", "def2-TZVPD single points in PySCF, in four functionals in SMD water, and in ωB97M-V also in C-PCM and a vacuum, 7 runs (29 to 35 atoms): 860 to 1,333 s each on 8 vCPUs (AMD EPYC, Intel Xeon).", "vibrations by B3LYP-D4 in C-PCM water, in PySCF, 2 runs (27 to 30 atoms): 1,167 to 1,647 s each on 16 vCPUs (AMD EPYC).", "vibrations by B3LYP-D4 in C-PCM water, in PySCF, 4 runs (32 to 38 atoms): 1,065 to 1,576 s each on 32 vCPUs (AMD EPYC).", "a search of outer waters by a learned potential (OrbMol-v2, with a cheap continuum), 7 runs (44 to 74 atoms): 694 to 2,220 s each on 32 vCPUs (AMD EPYC, Intel Xeon).", "relaxation with outer waters by B3LYP-D4 in C-PCM water, in PySCF, 4 runs (66 to 74 atoms): 941 to 2,562 s each on 32 vCPUs (AMD EPYC).", "def2-TZVPD single points in PySCF, in three functionals in SMD water, 2 runs (66 to 69 atoms): 1,216 to 1,813 s each on 32 vCPUs (AMD EPYC).", "vibrations with outer waters by B3LYP-D4 in C-PCM water, in PySCF, 12 runs (44 to 71 atoms): 1,163 to 4,757 s each on 32 vCPUs (AMD EPYC, Intel Xeon).", "relaxation with outer waters by B3LYP-D4 in C-PCM water, in PySCF, 3 runs (44 atoms): 395 to 571 s each on 16 vCPUs (AMD EPYC).", "def2-TZVPD single points in PySCF, in three functionals in SMD water, 3 runs (44 atoms): 509 to 604 s each on 16 vCPUs (AMD EPYC).", "a search by a learned potential (OrbMol-v2, with a cheap continuum), with single points and forces by B3LYP-D4 in C-PCM water in PySCF (38 atoms): 1,380 s on 16 vCPUs (AMD EPYC).", "def2-TZVPD single points in PySCF, in four functionals in SMD water, and in ωB97M-V also in C-PCM and a vacuum (38 atoms): 908 s on 16 vCPUs (AMD EPYC).", "def2-TZVPD single points in PySCF, in three functionals in SMD water, 2 runs (71 to 74 atoms): 1,237 to 1,644 s each on 60 vCPUs (AMD EPYC, Intel Xeon)."]}